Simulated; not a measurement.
{"formula": "Zr5TiZn3", "space_group": "P6_3/mcm", "property": "orbital make-up of the electronic states", "method": {"name": "r²SCAN, with Löwdin's projections of the states", "program": "our DFT code", "known_error": "In our tests on 61 crystals, our DFT code and VASP agreed within 0.05 eV on a centre and 1 point on a share nine times in ten, but another choice of orbitals often changes a share by 10 to 60% of itself, and typically moves a centre by 0.1 eV, or by 0.3 for an early metal's d and 0.7 for a metal's p."}, "notes": ["Our DFT code projects the states on free atoms' orbitals, made orthogonal by Löwdin's method, and our own script averages over energy, so counts and shares are approximate.", "A shell's centre is the mean energy of the middle 80% of its filled states, over all its element's atoms, and its marks are the means around their 10% and 90% points. Its count includes its share of the bonds, so a formally empty shell has one too.", "In our tests against measurement (in arXiv:1505.05245 and arXiv:2007.11150), r²SCAN put the d states of Zn and Cd 1.6 to 3.2 eV too high.", "Energies are from the Fermi level, and states are counted down to −17 eV. A shell may have gaps between its marks, so its centre is a mean and needn't be a level. Weight in a distant band can pull a mark far out, and the centre too.", "Densities of states are of both spins, and are converged to about 5%, except beside narrow peaks and in dips. Those at the Fermi level are averaged over about 0.1 eV, so beside a steep edge they take in its tail.", "The rest of the states lies in shells that aren't named, such as most elements' outer s, or in no orbital, as between the atoms. Most metals' empty p shells aren't projected on, so their neighbours' counts and shares take in part of that weight.", "The remaining notes are on the crystal's structure and ground state.", "r²SCAN can give a metal moments that are too large, or that the real one lacks, and can choose the wrong order."], "values": {"filled_shells": {"Zr 4d": {"electrons_per_atom": 3.4, "centre_eV": -1.37, "lower_mark_eV": -3.9, "upper_mark_eV": -0.3}, "Ti 3d": {"electrons_per_atom": 2.9, "centre_eV": -1.12, "lower_mark_eV": -2.7, "upper_mark_eV": -0.4}, "Zn 3d": {"electrons_per_atom": 9.9, "centre_eV": -6.98, "lower_mark_eV": -7.1, "upper_mark_eV": -6.9}}, "states_at_the_fermi_level_per_eV_per_atom": 0.57, "mean_states_per_eV_per_atom_in_ranges_from_the_fermi_level": {"−1.5 to 0 eV": 1.13, "−0.3 to 0 eV": 0.77, "0 to 0.3 eV": 0.69, "0 to 1.5 eV": 0.73}, "shares_at_the_fermi_level_percent": {"Zr 4d": 66, "Ti 3d": 10, "Zn 3d": 1, "the rest": 22}, "states_at_the_fermi_level_per_eV_per_atom_of_its_element": {"Zr 4d": 0.69, "Ti 3d": 0.54, "Zn 3d": 0.012}}, "structure": {"cell": {"a": 8.292, "c": 5.916}, "sites": [["Zr", "4d", "1/3", "2/3", 0], ["Zr", "6g", 0.3198, 0, 0.25], ["Ti", "2b", 0, 0, 0], ["Zn", "6g", 0.6605, 0, 0.25]], "relaxed_in": "r²SCAN", "starting_structure": "a calculated one from the Alexandria database"}, "ground_state": {"method": "r²SCAN", "program": "our DFT code", "energy_above_hull_meV_per_atom": 41, "magnetic_order": "antiferromagnetic"}, "notes_on_the_results": {"notes": ["Within 1.5 eV of the Fermi level the density of states, per eV and atom and averaged over about 0.1 eV, is highest (1.38) at −0.75 eV. It stays above half of that from −1.68 to −0.12 eV, which reaches beyond those 1.5 eV. Within 1.5 eV of the Fermi level it is lowest (0.55) at +0.05 eV."]}, "run_times": {"this_property": ["Our DFT code, r²SCAN single point with density of states (18 atoms, 150 k-points, 891-point k-mesh for the density of states, spin-polarised): 5.7 min on 16 vCPUs (Intel Xeon)."]}}